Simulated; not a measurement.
{"formula": "NaRuMo2O8", "space_group": "C2/m", "property": "Bader charges", "method": {"name": "r²SCAN+U (U = 2.7 eV on Mo), with Bader's analysis of the density", "program": "our DFT code", "known_error": "In our tests on over 100 crystals, our DFT code's and VASP's mean charges of an element differed by 0.01 e in the median, and by about 0.3 e at most, in perchlorates, where our DFT code's match a calculation with all the electrons."}, "notes": ["Sites are numbered by element in the order of the structure's list, and are given only where an element's atoms differ by 0.05 e or more.", "A Bader charge is not an oxidation state: in a salt it's usually smaller, and in an alloy it also counts how the atoms share the space.", "Our own script averages the atoms' charges, and gives any maximum of the density on a bond between two like atoms of a non-metal or metalloid to those atoms.", "The remaining notes are on the crystal's structure and ground state.", "r²SCAN+U can choose the wrong magnetic order, or give one to a crystal that really has none."], "caution": "The crystal's structure or ground state is in some doubt; see the notes after the results.", "structure": {"cell": {"a": 9.001, "b": 5.767, "c": 6.752, "beta": 91.94}, "sites": [["Na", "2a", 0, 0, 0], ["Ru", "2c", 0, 0, 0.5], ["Mo", "4i", 0.3524, 0, 0.2667], ["O", "4i", 0.2184, 0, 0.4499], ["O", "4i", 0.267, 0, 0.0362], ["O", "8j", 0.0302, 0.2433, 0.7099]], "relaxed_in": "r²SCAN+U (U = 2.7 eV on Mo)", "starting_structure": "a calculated one from the Open Quantum Materials Database"}, "values": {"mean_charges_e": {"Na": 0.9, "Ru": 1.77, "Mo": 2.72, "O": -1.01}, "charges_of_unlike_sites_e": {"O1": -0.97, "O2": -0.94, "O3": -1.07}, "mean_basin_volumes_Å3": {"Na": 8.6, "Ru": 11.5, "Mo": 11.5, "O": 16.5}}, "ground_state": {"method": "r²SCAN+U", "program": "our DFT code", "energy_above_hull_meV_per_atom": 59, "magnetic_order": "ferromagnetic", "kind_of_order_is_decided_in_this_method": false}, "notes_on_the_results": {"notes": ["The remaining notes are on the crystal's structure and ground state.", "The crystal's relaxation moved far from the starting structure.", "The crystal's relaxation began in space group P-3m1 with 12 atoms in the primitive cell, and didn't keep that symmetry.", "The magnetic order is undecided, since the lowest states are too close to rank with confidence.", "The crystal has moments on Ru, which has no U, and in our tests on such compounds the gap in r²SCAN+U was typically a third of HSE06's.", "The ground state leaves out spin–orbit coupling, which is strong on Ru, and can change or remove the moments, and with them the order and any gap."]}, "run_times": {"this_property": ["Our DFT code, r²SCAN+U single point with Bader charges (12 atoms, 240 k-points, spin-polarised): 34 s on 16 vCPUs (Intel Xeon)."]}}